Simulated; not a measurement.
{"formula": "SrCuH3", "space_group": "Cmc2_1", "property": "Bader charges", "method": {"name": "r²SCAN, with Bader's analysis of the density", "program": "our DFT code", "known_error": "In our tests on over 100 crystals, our DFT code's and VASP's mean charges of an element differed by 0.01 e in the median, and by about 0.3 e at most, in perchlorates, where our DFT code's match a calculation with all the electrons."}, "notes": ["Sites are numbered by element in the order of the structure's list, and are given only where an element's atoms differ by 0.05 e or more.", "A Bader charge is not an oxidation state: in a salt it's usually smaller, and in an alloy it also counts how the atoms share the space.", "Our own script averages the atoms' charges, and gives any maximum of the density on a bond between two like atoms of a non-metal or metalloid to those atoms.", "The remaining notes are on the crystal's structure and ground state.", "The gap in r²SCAN is typically 20 to 30% too narrow, by our tests."], "values": {"mean_charges_e": {"Sr": 1.5, "Cu": 0.12, "H": -0.54}, "charges_of_unlike_sites_e": {"H1": -0.45, "H2": -0.59}, "mean_basin_volumes_Å3": {"Sr": 19.3, "Cu": 15.9, "H": 8.8}}, "structure": {"cell": {"a": 4.941, "b": 11.01, "c": 4.537}, "sites": [["Sr", "4a", 0, 0.1446, 0], ["Cu", "4a", 0, 0.4318, 0.0426], ["H", "4a", 0, 0.4315, 0.4093], ["H", "8b", 0.2415, 0.1548, 0.4892]], "relaxed_in": "r²SCAN", "starting_structure": "a calculated one from the Alexandria database"}, "ground_state": {"method": "r²SCAN", "program": "our DFT code", "energy_above_hull_meV_per_atom": 10, "magnetic_order": "none"}, "run_times": {"this_property": ["Our DFT code, r²SCAN single point with Bader charges (10 atoms, 336 k-points): 40 s on 4 vCPUs (Intel Xeon)."]}}